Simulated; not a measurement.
{"formula": "Pd2Sb", "space_group": "Cmc2_1", "property": "surface energy and work function", "of": {"face": "(0 1 0)", "termination": "Sb, with Pd at 0.52 Å and Pd at 0.61 Å beneath it as cut"}, "method": {"name": "r²SCAN on a slab", "program": "our DFT code", "known_error": "In our r²SCAN tests, work functions were 0.2 eV too low on average and up to 0.7 (37 faces of 16 crystals), and five elements' mean surface energies within 21% of measurement; compounds' are untested."}, "notes": ["The surface stress is rough: in our test on one face of a metal, it went from 0.8 to 1.9 N/m with the mesh and the thickness.", "The cut breaks 24.9 Pd–Sb (2.70 to 2.85 Å) and 8.3 Pd–Pd (2.92 Å) bonds per nm², for the two new faces together.", "The slab is bare and stoichiometric. A learned potential (PET-OMat) chose its cut and starting positions, from which r²SCAN relaxed it. A reconstruction may have been missed, and no other thickness was tried.", "The values leave out spin–orbit coupling."], "values": {"surface_energy_J_per_m2": 1.06, "work_function_eV": 4.73, "tensile_surface_stress_averaged_over_directions_N_per_m": 0.2, "outer_atoms_move_out_from_slab_middle_A": {"Sb": -0.15}}, "structure": {"cell": {"a": 3.459, "b": 17.542, "c": 6.958}, "sites": [["Pd", "4a", 0, 0.0384, 0], ["Pd", "4a", 0, 0.1752, 0.3969], ["Pd", "4a", 0, 0.3298, 0.5506], ["Pd", "4a", 0, 0.4135, 0.1772], ["Sb", "4a", 0, 0.2048, 0.7768], ["Sb", "4a", 0, 0.4426, 0.806]], "relaxed_in": "r²SCAN", "starting_structure": "a calculated one from the Materials Project", "slab": {"atoms": 24, "thickness_A": 17.5, "surface_cell": {"a": 3.46, "b": 6.96, "gamma": 90.0}}}, "ground_state": {"method": "r²SCAN", "program": "our DFT code", "energy_above_hull_meV_per_atom": 0, "magnetic_order": "none"}, "notes_on_the_results": {"notes": ["The remaining notes are on the crystal's structure and ground state.", "An estimate puts this formula's other structure higher. It rests on a stored DFT result in ABINIT's r²SCAN, shifted by a fit to the scale of our DFT code's r²SCAN. Only the shift depends on a structure that a learned potential relaxed."]}, "run_times": {"this_property": ["The learned potential PET-OMat, first guess at the structure, which DFT may not use (12 atoms): 7 s on 4 vCPUs (AMD EPYC).", "The learned potential PET-OMat, screening and relaxations of candidate slabs, 4 runs (at most 112 atoms): from 31 s (1 face) to 5.5 min (15 faces) on 16 vCPUs (AMD EPYC), summing to 7.8 min.", "Our DFT code, r²SCAN relaxation in a fixed cell, 4 runs (cell with vacuum): from 51 s (24 atoms, 66 k-points, 5 steps) to 6.3 min (48 atoms, 24 k-points, 17 steps) on 16 vCPUs (AMD EPYC), summing to 12 min.", "Our DFT code, r²SCAN single point, 7 runs: from 45 s (12 atoms, 1,056 k-points) to 3.0 min (72 atoms, 32 k-points, cell with vacuum) on 16 vCPUs (AMD EPYC), summing to 11 min.", "Together these used 8.4 vCPU-hours.", "These runs were for 4 cuts of its faces together."]}}